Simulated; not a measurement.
{"formula": "Rb2KNi2F7", "space_group": "I4/mmm", "property": "lattice thermal conductivity", "of": {"temperature_K": 600}, "method": {"name": "the phonons' Boltzmann equation with three-phonon, four-phonon and isotope scattering but none by spins, and wave-like tunnelling between branches, on forces from r²SCAN+U", "program": "The DFT code, phono3py 4.13 and FourPhonon 1.3, with our own scripts for the force constants", "known_error": "In our tests near 300 K, some in PBEsol, crystals that were too anharmonic for this method or had imaginary modes came out at 0.3 to 4 times the measured value."}, "notes": ["The crystal is taken as perfectly ordered, and any mixing of its elements on one kind of site, as in a solid solution, would usually lower the conductivity, and greatly if their masses differ widely.", "An element's sites are numbered in the order in which the structure lists them.", "Wavevectors q are in the reciprocal axes of the conventional cell.", "The remaining notes are on the crystal's structure and ground state.", "In our tests on five chlorides and bromides, the gap in r²SCAN with a U was up to 1.5 eV too narrow. We have tested no fluoride, whose gap may be several eV too narrow.", "r²SCAN+U can choose the wrong magnetic order, or give one to a crystal that really has none."], "caution": "Some of these results are doubtful; see the notes after them.", "values": {"conductivity_W_per_m_K": null}, "structure": {"cell": {"a": 4.057, "c": 21.719}, "sites": [["Rb", "4e", 0, 0, 0.184], ["K", "2a", 0, 0, 0], ["Ni", "4e", 0, 0, 0.4075], ["F", "2b", 0, 0, 0.5], ["F", "4e", 0, 0, 0.3154], ["F", "8g", 0, 0.5, 0.0908]], "relaxed_in": "r²SCAN+U (U = 2.4 eV on Ni)", "starting_structure": "a calculated one from the Alexandria database"}, "ground_state": {"method": "r²SCAN+U", "program": "dft", "energy_above_hull_meV_per_atom": 0, "magnetic_order": "antiferromagnetic"}, "notes_on_the_results": {"notes": ["The conductivity isn't settled, since in displacements as large as thermal motion's at 600 K the cubic forces are 33.5% of the harmonic ones, and we trust force constants of the lattice at rest only up to 30%. The fitted force constants give no imaginary phonon.", "Its phonons' widths are on average 9.6% of their frequencies, where we trust this perturbation theory only up to 8%. Without four-phonon scattering, whose calculated rates are unsure once they are so high, the mean width would be 6.3%. The solution itself came to 1.40 W/(m K), as a mean over directions. That and the figures below may be far off, and count as no values. In our tests, crystals that were too anharmonic mostly came out at 0.4 to 0.9 times their measured conductivities, but CuI at 4 times. The force constants were fitted to the forces in 40 randomly displaced supercells, with Born charges found by perturbation theory with PBEsol+U, on the crystal as relaxed in that, with a U of 6.2 eV on Ni.", "By direction, the solution came to 1.63 W/(m K) in the plane of a and b, and 0.93 along c.", "The forces are those of the antiferromagnetic state that was calculated, at 0 K. Its spins then have less symmetry than the crystal, so the fit averages the force constants over their domains, and misses the harmonic forces by 0.5%. Heat that the spins carry is left out, and so is their scattering of phonons. That scattering would lower the lattice's part, above all where the spins are disordered. In our test at 300 K, MnF₂, MnO and MnTe, and NiO and Fe₂O₃ with a U, came out at 0.7 to 1.4 times their measured conductivities, but Cr₂O₃ at 3.4 times.", "The heat capacity is 2.70 MJ/(m³ K). In displacements as large as classical thermal motion's, the cubic forces are 34% of the harmonic ones. The strongest bonds set that figure, which says little of a loosely held atom. Over all the modes, most of which carry little heat, the phonons' widths are on average 9.6% of their frequencies, and would be 6.3% without four-phonon scattering. Four-phonon collisions make 17% of the scattering of those that carry the heat.", "Half of the heat is carried by phonons below 52 cm⁻¹, and nine tenths below 240, in a spectrum that reaches 515. Half is carried by free paths of over 6.6 nm, in modes that hold 0.79% of the heat capacity. Half is carried by phonons that are faster than 2.4 km/s, and half by those that live longer than 2.6 ps. These medians follow whichever modes still carry the heat, so more scattering can raise them.", "By frequency, in steps of 50 cm⁻¹ from zero, the shares of the heat are 48, 27, 7, 5, 4, 3 and 1%, with 5% above 350. By branch, counted from the lowest at each wavevector, the first 6 carry 27, 20, 20, 4, 4 and 2%, and the other 30 together 24%.", "These are the 8 modes with the largest shares of the heat on this mesh of 726 wavevectors, each with its number of equivalent wavevectors, its frequency, speed and lifetime, and their joint share: branch 3 at q = (1/11, 0, 1/3), ×8, 42 cm⁻¹, 4.5 km/s, 7.1 ps, 6.1%; branch 3 at q = (1/11, 0, 0), ×4, 38 cm⁻¹, 4.9 km/s, 7.2 ps, 4.5%; branch 1 at q = (1/11, 0, 0), ×4, 16 cm⁻¹, 2.4 km/s, 23 ps, 3.5%; branch 2 at q = (1/11, 0, 1/3), ×8, 25 cm⁻¹, 2.9 km/s, 7.7 ps, 2.8%; branch 2 at q = (0, 0, 1/3), ×2, 10 cm⁻¹, 1.8 km/s, 97 ps, 2.6%; branch 1 at q = (0, 0, 1/3), ×2, 10 cm⁻¹, 1.8 km/s, 97 ps, 2.6%; branch 1 at q = (1/11, 0, 1/3), ×8, 24 cm⁻¹, 2.7 km/s, 8.1 ps, 2.4%; branch 3 at q = (1/11, 1/11, 1/3), ×8, 54 cm⁻¹, 4.3 km/s, 2.9 ps, 2.0%. The modes nearest Γ also stand for the longer waves that the mesh misses, so their shares, and those of the lowest frequencies, depend on the mesh. The four-phonon rates are sampled at random, so the lifetime and share of a mode that is scattered mostly that way can be far off.", "It would be 18% higher without four-phonon scattering, the same with one isotope of each element, and the same by relaxation times, which treat every collision as resisting the flow. Tunnelling between modes gives 27% of it, or 0.38 W/(m K), which is left out of the shares of the heat above. Our own correction for the longest sound waves, which phono3py's mesh samples poorly, gives 9% of the conductivity. In grains of 100 nm, whose walls scatter every phonon, it is 1.24 W/(m K), or 89% as much. That includes 0.38 W/(m K) of tunnelling, which was calculated again with the walls' scattering added to the modes' widths. Of the heat in those grains, tunnelling aside, half is carried below 59 cm⁻¹ and nine tenths below 260, and the lowest three branches carry 61%. With tunnelling, the conductivity within such a grain is 1.49 W/(m K) along a, 1.49 along b and 0.76 along c. Tunnelling isn't calculated again for the mean values without four-phonon scattering and with one isotope of each element, but is held at 0.38 W/(m K).", "By the fitted force constants, the lowest optical mode at Γ is 54 cm⁻¹, moving the atoms mostly perpendicular to c, with 61% of its kinetic energy on Rb, 22% on F (12% on F3) and 17% on Ni; and the lowest mode of the waves that double the cell, at the zone-boundary point q = (0, 0, 1), is 22 cm⁻¹, moving the atoms mostly perpendicular to c, with 32% of its kinetic energy on Rb, 30% on F (18% on F3), 28% on Ni and 10% on K. Under 40 cm⁻¹ the fit can be off by tens of cm⁻¹, and can hide a weak instability. A mode can be low because its atoms are heavy, so these shares needn't show which atom is held most loosely.", "At 600 K its phonons are strongly damped. Heat then also shifts their frequencies, which is left out, and can change the value by a third or more.", "A separate calculation of its harmonic spectrum, by frozen waves, found no imaginary mode at its own wavevectors."]}, "run_times": {"this_property": ["Drawing of randomly displaced supercells: 1 s on 4 vCPUs (Intel Xeon).", "r²SCAN+U single point, 44 runs (spin-polarised): from 9 s (72 atoms, 2 k-points) to 2.4 min (120 atoms, 6 k-points) on 16 vCPUs, summing to 38 min.", "PBEsol+U single point (24 atoms, 32 k-points, spin-polarised): 13 s on 4 vCPUs (Intel Xeon).", "PBEsol+U single point (24 atoms, 128 k-points, spin-polarised): 22 s on 16 vCPUs (Intel Xeon).", "PBEsol+U relaxation (24 atoms, 32 k-points, spin-polarised, 4 steps): 14 s on 16 vCPUs (Intel Xeon).", "PBEsol+U single point with band energies, 3 runs (24 atoms, 128 k-points, spin-polarised): from 18 s (bands at 17 k-points) to 37 s (bands at 50 k-points) on 16 vCPUs (Intel Xeon), summing to 78 s.", "PBEsol+U DFPT permittivity and Born charges with their ground state (24 atoms, 32 k-points, further k-points of its own for the field's response, spin-polarised): 52 s on 16 vCPUs (Intel Xeon).", "phono3py and FourPhonon, phonon Boltzmann transport with three-phonon scattering and randomly sampled four-phonon processes, after a fit of force constants to given forces (12 atoms, 726 three-phonon q-points): 5.2 min on 16 vCPUs (AMD EPYC).", "Together these used 12 vCPU-hours."]}}